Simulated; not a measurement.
{"formula": "KBr", "space_group": "Fm-3m", "property": "Seebeck coefficient against doping and temperature", "of": {"carriers": "holes"}, "method": {"name": "Boltzmann equation at a constant relaxation time, on HSE06's bands with spin–orbit coupling, as our own script fitted them to its levels and r²SCAN's", "program": "The DFT code and BoltzTraP2 26.3.1", "known_error": "In our only tests with gaps over 1 eV in r²SCAN, on three oxides and TiCoSb, whose gaps reach 2.2 eV, it fell short of all 14 measured coefficients, typically by a third."}, "notes": ["BoltzTraP2 interpolated the bands from 49 k-points that symmetry leaves distinct, and misses further points near the edges by about 1 meV.", "Each mass is that of one parabolic band with as many holes and the same conductivity or Seebeck coefficient.", "While one sign of carrier conducts, the coefficient depends on how the relaxation time changes with energy, and not on its length. The second set of values has scattering in proportion to the density of states, which in doped crystals missed measurements by more, nearly always falling short, and sometimes had the wrong sign.", "Doping only moves the Fermi level in the static crystal's bands, which is crude at 10²¹ per cm³. Phonon drag and polarons are left out, and whether the crystal can be so doped or so heated isn't calculated.", "The remaining notes are on the crystal's structure and ground state.", "The gap of a halide in r²SCAN+rVV10 is typically 25 to 35% too narrow, by our tests."], "caution": "Some of these results are doubtful; see the notes after them.", "structure": {"cell": {"a": 6.54}, "sites": [["K", "4a", 0, 0, 0], ["Br", "4b", 0.5, 0.5, 0.5]], "relaxed_in": "r²SCAN+rVV10", "starting_structure": "a measured one from the Crystallography Open Database"}, "values": {"net_doping_per_cm3": [1e+18, 1e+19, 1e+20, 1e+21], "seebeck_coefficient_microvolt_per_K": {"300 K": [647, 449, 256, 96], "600 K": [744, 546, 349, 168], "900 K": [803, 604, 407, 217]}, "seebeck_coefficient_with_scattering_by_density_of_states_microvolt_per_K": {"300 K": [588, 390, 200, 51], "600 K": [678, 480, 284, 103], "900 K": [733, 534, 337, 147]}, "conductivity_over_relaxation_time_1e18_per_ohm_m_s": {"300 K": [0.012, 0.12, 1.1, 10], "600 K": [0.0097, 0.097, 0.96, 8.7], "900 K": [0.0077, 0.077, 0.77, 7.1]}, "fermi_level_below_the_valence_band_top_eV": {"300 K": [-0.13, -0.07, -0.01, 0.1], "600 K": [-0.32, -0.2, -0.08, 0.06], "900 K": [-0.54, -0.36, -0.18, 0.01]}, "conductivity_mass_in_electron_masses": {"300 K": [2.4, 2.4, 2.5, 2.8], "600 K": [2.9, 2.9, 2.9, 3.2], "900 K": [3.6, 3.6, 3.7, 4.0]}, "seebeck_mass_in_electron_masses": {"300 K": [3.3, 3.3, 3.3, 3.4], "600 K": [3.5, 3.5, 3.5, 3.6], "900 K": [3.7, 3.7, 3.7, 3.7]}, "highest_power_factor_over_relaxation_time_1e10_W_per_m_K2_s": {"300 K": 10, "600 K": 25, "900 K": 33}, "doping_at_that_power_factor_per_cm3": {"300 K": 5e+20, "600 K": 1e+21, "900 K": 1e+21}, "seebeck_coefficient_at_that_power_factor_microvolt_per_K": {"300 K": 139, "600 K": 168, "900 K": 217}, "gap_of_these_bands_eV": 5.51}, "ground_state": {"method": "r²SCAN+rVV10", "program": "dft", "energy_above_hull_meV_per_atom": 0, "magnetic_order": "none"}, "notes_on_the_results": {"notes": ["The bands are r²SCAN's, corrected by a fit to HSE06's own levels at 49 k-points. Near the edges the fit misses a point that is left out of it by about 1 meV, on average.", "The bands have a gap of 5.51 eV, against a gap of 5.00 eV in r²SCAN with spin–orbit coupling.", "Within 0.3 eV of their top, the valence bands have maxima at Γ (one valley, shared by 2 bands).", "The highest power factor is sought among the dopings of 10¹⁷ to 10²¹ per cm³ that give the coefficient the carriers' own sign, and leave the Fermi level within 0.5 eV of the gap. At 600 and 900 K it is still rising at one of those limits.", "The remaining notes are on the crystal's structure and ground state.", "Learned potentials relaxed some other structures of this formula and put them higher, and DFT didn't calculate them, so one may still be lower."]}, "run_times": {"this_property": ["r²SCAN single point, 2 runs (2 atoms): 4 s (5×5×5 k-mesh) and 4 s (8×8×8 k-mesh) on 4 vCPUs (AMD EPYC).", "r²SCAN single point with band energies, 2 runs (2 atoms, 5×5×5 k-mesh): 3 s (bands at 2 k-points) and 4 s (bands at 47 k-points) on 4 vCPUs (AMD EPYC).", "r²SCAN+SOC single point with band energies, 4 runs (2 atoms, 5×5×5 k-mesh): from 6 s (bands at 34 k-points) to 7 s (bands at 29 k-points) on 4 vCPUs (AMD EPYC), summing to 25 s.", "Gaussian-process model of a hybrid's correction to the bands, 3 runs: 1 s each on 4 vCPUs (AMD EPYC), summing to 3 s.", "HSE06+SOC single point with band energies, 2 runs (2 atoms, 4×4×4 k-mesh, light settings): 11 s (bands at 13 k-points) and 14 s (bands at 28 k-points) on 16 vCPUs (AMD EPYC).", "BoltzTraP2, band interpolation and Boltzmann transport (2 atoms, 4 bands, 49 irreducible k-points): 6 s on 4 vCPUs (AMD EPYC).", "BoltzTraP2, band interpolation and search for valleys (2 atoms, 4 bands, 49 irreducible k-points): 3 s on 4 vCPUs (AMD EPYC).", "Together these used 10 vCPU-minutes."]}}